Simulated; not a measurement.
{"film": "Mo", "face": "Mo(110)", "precursor": "MoO2I2", "co_reactants": ["AlH3(N(CH3)3)"], "about": "A calculated cycle of thermal atomic layer deposition (ALD), in growth on one face of the film itself, so it says nothing of nucleation on another material. Its values are calculated, and use a measurement only where they say so. The precursor and the process may never have been tried, and volatility wasn't calculated. * marks an adsorbed species, (g) a gas and (s) a solid. Formulas show which atoms are joined, and no multiple bonds.", "caveat": "In rev-vdW-DF2's tests of this slab with Cl, CO and an adatom, a finer k-mesh than the energies' moved an energy of adsorption by up to 0.03 eV (1.5%), a wider cell (where the site was the same) by 0.02 eV (0.8%), and more held layers by 0.02 eV (0.9%), where the percentages are of those energies' mean size.", "series": ["Thermal ALD on Mo(110) with AlH3(N(CH3)3), in which the metal's precursor changes", "Thermal ALD on Mo(110) from MoO2I2, in which the co-reactant changes", "Thermal ALD from MoO2I2 and AlH3(N(CH3)3), in which the film or its face changes"], "conditions": "MoO2I2 at 10 Pa for 2 s, then AlH3(N(CH3)3) at 100 Pa for 10 s, each followed by 5 s in vacuum.", "method": {"slab": "The slab was cut from the crystal at rev-vdW-DF2's lattice (a = 3.149 Å), and is 6.7 Å thick, with its lowest 50% of atoms held.", "dft": "Plane-wave PAW DFT in our DFT code. Each adsorbed fragment and each step was calculated alone on a slab about 11 to 14 Å wide. Learned potentials proposed poses and paths, and rev-vdW-DF2 gave the structures and the adsorbates' harmonic vibrations. r²SCAN+rVV10, optB88-vdW and RPBE are single points on those. optB88-vdW is close kin to rev-vdW-DF2, so their agreement shows little. RPBE has no dispersion, and can leave a molecule unbound on those structures, which acts as a false barrier to its landing, so its kinetics means little for bulky precursors.", "network": "The steps were listed by rule: the loss of each ligand, the scissions of small fragments, chosen transfers of H and of ligands, and the ways to volatile products. A step outside that list may be faster. A metal complex or silane that any of our cycles doses is taken only in the pose in which it lands, even where a step makes it on the face. Some have a form that is lower by 0.2 to about 2 eV, so such a step can be far too slow. A larger ligand breaks down only by the one or two routes that a rough search with the learned potential PET-MAD found easiest, and takes H in one order. That choice matters: for one Ru precursor, adding other cycles' carbon fragments cut the growth 7 to 600 times, and the precursor's own deposition thousands of times. The co-reactant by itself runs on all this cycle's steps, which depend on the precursor's ligands, so its own deposit, and whether growth counts as self-limited, can differ greatly between cycles on one face.", "rates": "Harmonic transition-state theory, on the adsorbates' own modes less a saddle's lowest, with those under 50 cm⁻¹ raised to that, and ideal gases with their full entropy. There's no tunnelling, and equivalent paths count once. Diffusion and a molecule's landing in its adsorbed state are assumed to have no barrier. An atom joins or leaves a solid, with no barrier, as a bare adatom. On a flat face a lone one usually lies well above the solid, so the last ligand may leave more easily at a real step or island. A metal atom can also do so with one of the face's O, as at a kink, and in a further run with one halogen. Either can give etching, which may or may not be real. Where DFT's layers of a compound film's own elements, or of Al or Zn, gather into islands, atoms also pass straight between those and the solids, which can speed etching as well as growth, though a step's values are a lone adatom's. Other atoms first have to leave theirs.", "simulation": "Our own mean-field rate equations, with 15 sites a nm² and nothing fitted to measurements, ran from the clean face for up to 100 cycles. Residues can go on building up for thousands, so even a growth that isn't marked as still changing may later fall, or stop. By-products never return, one with a metal, Si or B but no C or H leaves no faster than its vapour pressure in that functional allows (where it isn't also a reactant, and the calculated solids and 100 Pa of O2 can make it up; RPBE's is often many powers of ten above the others', and can give false etching), and the face keeps its structure. In a cycle, residues stay on top and block the face, and a solid that their chemical potentials favour is only noted. The precursor was also run by itself, on the steps that all its cycles on this face share, and once more with its metal's carbides, nitrides, oxides and phosphides free to grow and one atomic layer of the film within reach. Any carbon of its own can also become graphite, with no barrier, in a third such run, and in no other. In those three its own O, and its N except on a nitride, are crowded as its other fragments are. No other solid has a surface of its own, so the model can miss the growth of an oxide that ends a real window. The cycles ended sooner only where they repeated exactly, or were very slow to integrate. Any others are marked as still changing if their deposit varied by over 5% plus 0.005 atoms a nm² in the last 30, unless they swing. A swing's mean can depend on the time steps. Bare foreign adatoms that are under 1e-20 a site name no solid, unless the face also holds islands of them, or bare carbon chains. A gas whose solids weren't calculated is assumed to have another halide's vapour pressure: MoOI4 takes MoOBr4's. In rev-vdW-DF2 at 300 °C, 37 pairs of one metal's like chlorides, bromides and iodides, of which at least one was under 100 Pa, differed by a mean 0.8 powers of ten (6% of the free energy of vaporisation), and Mo's and Rh's fluorides by up to 4.", "crowding": "A fragment's binding weakens as in DFT's layers of it, or of one with the same two or more atoms other than H, and steeply beyond the densest, which a small cell can make too sharp for a large ligand. Any other, and NH3, is raised by the layer's spreading pressure times its van der Waals footprint, and if it's volatile by at most its binding. Any attraction in DFT's layers is left out, unless single atoms gather into islands. A gas with a calculated vapour pressure counts as volatile above 1e-4 Pa, a sharp switch that can itself start or stop the growth. Only this cycle's own layers lend their curves, so another cycle on this face may crowd the same fragment differently. A molecule that may lie on top of the layer takes almost no room, so one that evaporates slowly can pile up past a layer. A metal complex's saddle is raised as its reactants are, and any other by the mean of its two sides. There are no hydrogen bonds between unlike species, so NH3 and H2O are hindered too much. In 5678 of our rev-vdW-DF2 calculations of a fragment or a saddle in a layer of another, made after this rule was chosen, the mean rise was 0.52 eV, and 0.80 eV by this rule, whose mean error was 0.50 eV (77% of the rises' mean size). 40% of those layers were of O, CO, Cl or F, and 75% on pure metals. A full layer can jam, since a step's products need their whole size in it, which can give a false lack of growth. Growth can be very sensitive to those sizes: making one residue 7% smaller cut one cycle's a hundredfold, and giving fragments that differ only in H their own sizes, in place of one, moved some onsets by over 200 K, in several functionals alike. The model also assumes that H crowds only H, that bare metal atoms crowd only each other, that a co-reactant's own O, N, halogen, Si, B, Al or Zn species crowd only each other (but for O beside a halide or oxide precursor), and that all the rest crowd each other. In DFT's layers those groups do crowd each other. The assumption stands in for a real layer's defects and for reactions on top of it, so the groups' amounts can add up to more than a real face holds. One further run has a single group. Where a layer was calculated in two cells, and its lone fragment binds more strongly in the wider one than in the narrower, that gain is left out, as is any smaller repulsion. Once off its Al, the alane's amine is crowded with the precursor's residues, on its own layer's curve, but is raised by at most its binding."}, "checks_against_measurements": ["This model missed our pass mark against published processes (70% of each outcome right, and temperatures within 50 K, better than guessing their median and 75% in order). So did an earlier version, whose cases guided its changes. It ran at its own doses, on flat faces, and is fitted to no case, but wasn't built blind to any. Growth counted, self-limited or not, at any temperature that the paper tried, unless one foreign solid stayed favoured. The figures are rev-vdW-DF2's. Its new cases are too few for a pass. Of 6 processes that grew the metal, it grew it in 3, but all of those are just old cases with one more dose. In 6 that grew an oxide or a nitride, it grew no metal, but nothing else either. For 7 precursors, its temperatures of decomposition were a mean 219 K from the published ones (42% of the absolute temperature; +162 K with its sign), or 120 K (23%; +40 K) if their carbon can become graphite, against 85 K for guessing their median. Many of the published ones are only upper bounds, and one is disputed. On the old cases, which are no test of the changes, it grew the metal in 19 of the 24 that did (RPBE in 4, and rev-vdW-DF2 in 2 if every adsorbate crowds every other), and wrongly in 3 of the 11 that didn't. It was off by 78 K (16%; +58 K) in 18 lowest reported temperatures of growth, against 47 K for guessing, and by 267 K (50%; +255 K) in 8 of decomposition, or 126 K (24%; +37 K) with graphite, against 86 K. Temperatures outside 50 to 650 °C count as those ends, and without graphite 9 of the 15 precursors didn't decompose below 650 °C. Most of the processes that grew the metal burn the ligands of Ru, Rh or Ir, and none confirms the model's growth from a chloride, or of a silicide or an aluminide.", "Against the tabulated enthalpies of 26 whole reactions of 12 precursors (halides, carbonyls and RuO₄), for each molecule of precursor, the mean absolute error was 1.57 eV (47% of the mean size) in rev-vdW-DF2, 1.59 (47%) in r²SCAN+rVV10, 1.94 (57%) in optB88-vdW and 1.76 (52%) in RPBE. Every one was too far uphill in every method, so the methods' spread doesn't show this error. VASP repeated three of them in all but RPBE, and was a further 0.05 to 0.36 eV uphill (2% to 13% of the error). In rev-vdW-DF2, 93 differences between them of over 0.3 eV (5.1 on average) were 15% off, and 95% had the right sign. So rev-vdW-DF2 missed our pass mark (0.5 eV and 15%). For 3 that burn two precursors' ligands, the mean absolute error was 5.53 eV (8.9% of the mean size) in rev-vdW-DF2, 4.46 (7.1%) in r²SCAN+rVV10, 5.67 (9.1%) in optB88-vdW and 4.88 (7.8%) in RPBE. So rev-vdW-DF2 missed our pass mark (the same).", "Against 15 barriers of small molecules on Ru, Rh, Ir and NiAl, derived from measurements (three are those of functionals that match molecular beams, one of them RPBE), the mean absolute error was 0.41 eV (46% of the mean size) in rev-vdW-DF2, 0.50 (55%) in r²SCAN+rVV10, 0.35 (39%) in optB88-vdW and 0.16 (18%) in RPBE. On average rev-vdW-DF2 put the 7 from the gas 0.56 eV (77%) too low, the 5 splittings on the surface 0.29 eV (31%) too low and the 3 recombinations 0.28 eV (22%) too high. In rev-vdW-DF2, 29 differences between them of over 0.2 eV (0.87 on average) were 58% off, and 86% had the right sign. So rev-vdW-DF2 missed our pass mark (0.2 eV and 25%, with differences under 50% off and 85% right in sign). RPBE met it. Trends between faces are barely tested. No measured case had a halogen, a precursor or a large ligand, or was on Mo or a silicide.", "Against 9 binding energies of H, O and small molecules on Ru, Rh and Ir, derived from measurements, the mean absolute error was 0.33 eV (29% of the mean size) in rev-vdW-DF2, 0.49 (43%) in r²SCAN+rVV10, 0.33 (29%) in optB88-vdW and 0.29 (25%) in RPBE. In rev-vdW-DF2, all of them were too strong. RPBE's error is mostly that of NH₃ and two alkanes, which it binds too weakly or not at all. In rev-vdW-DF2, 7 differences between them of over 0.2 eV (0.61 on average) were 25% off, and 100% had the right sign. So rev-vdW-DF2 missed our pass mark (0.2 eV and 25%, with differences under 50% off and 85% right in sign). Trends between faces are barely tested. No measured case had a halogen, a precursor or a large ligand, or was on Mo or a compound."], "this_network": {"fragments": 106, "steps": {"with a saddle": 173, "with no saddle on their lowest proposed path": 8, "with an estimated top": 6, "dropped, since a fragment of theirs falls apart by itself": 9, "left out for want of a value": 4}, "layers": 19, "left_out": ["AlH2(N(CH3)3)* → AlH2* + N(CH3)3*", "AlI* + H* → Al* + HI*", "MoI* + H* → Mo* + HI*", "NH3* + I* → NH2* + HI*"]}, "how_steps_are_given": "Each functional's list is the reaction energy and the barrier (electronic, in eV), and log10 of the rate constant per second at 200, 300 and 400 °C. All are for the bare face, and count from reactants that lie apart, so crowding changes them. A rate is the constant times each reactant's coverage, and a landing's is for one site at its dose's pressure. The bonds and the prefactor are rev-vdW-DF2's, and the prefactor goes with the electronic barrier at 300 °C. The lists of fastest steps rank only scissions, chosen transfers and desorption, and not additions or most other reverse steps, which may be faster.", "cycle": {"simulation": "rev-vdW-DF2's at 400 °C", "outcome": "the cycles deposit an excess of the co-reactant's metal, with solid Al2O3 favoured; the co-reactant by itself, from the clean face, goes on depositing its own metal", "route": "A closed route for one unit of film, which doesn't run at any useful rate. It's pieced together from the commonest steps in any of that simulation's cycles, with a preference for taking up a co-reactant and for ordinary by-products.", "net": {"reaction": "2/3 AlH3(N(CH3)3)(g) + MoO2I2(g) → Mo(s) + 2/3 AlI3(g) + 2 CO(g) + 4 H2(g) + 1/3 N2(g)", "electronic energy, and free energy at 200, 300 and 400 °C with each gas at 1 bar, in eV": {"rev-vdW-DF2": [3.09, -1.02, -1.72, -2.43], "r²SCAN+rVV10": [3.37, -0.74, -1.44, -2.15], "optB88-vdW": [3.13, -0.98, -1.68, -2.39], "RPBE": [2.76, -1.35, -2.05, -2.76]}, "agreement": "The functionals agree on the sign at 300 °C, where they differ by up to 0.61 eV, or 35% of its mean size.", "by_other_methods": {"about": "Enthalpy at 298 K, partly from measurement. The gases and the solid's free atoms are in each method, in Gaussians, with rev-vdW-DF2's vibrations. The atoms condense by their elements' measured enthalpies of sublimation (CRC Handbook, 2000), and a compound forms from its elements in rev-vdW-DF2. It has no spin–orbit coupling, whose lowering of a heavy atom would put deposition further downhill. No rate or simulation uses it. Against the tabulated enthalpies of 12 reductions of gaseous halides and oxides by H₂, the mean absolute error was 0.46 eV (20% of the mean size) in ωB97M-V, 0.55 (23%) in ωB97M(2) and 0.35 (15%) in CCSD(T). So ωB97M-V missed our pass mark (0.5 eV and 15%). On the 26 reactions by which the slabs' methods were checked, the mean absolute error was 0.72 eV (21% of the mean size) in ωB97M-V, 0.85 (25%) in ωB97M(2) and 0.32 (9.4%) in CCSD(T). On the 3 that burn ligands, the mean absolute error was 1.68 eV (2.7% of the mean size) in ωB97M-V, 1.68 (2.7%) in ωB97M(2) and 0.32 (2.1%) in CCSD(T) (on the 1 that gave a value). No scored case had Rh or Ir.", "enthalpy_at_25_°C_eV": {"CCSD(T)": 0.57, "ωB97M-V": 0.12, "ωB97M(2)": 1.17}}}, "doses": [{"dose": "MoO2I2", "sum": "2/3 Al(s) + MoO2I2(g) + C2* → Mo(s) + 2/3 AlI3(g) + 2 CO(g)", "steps": [{"step": "MoO2I2(g) → MoO2I2*", "rev-vdW-DF2": [-6.28, 0.0, 3.6, 3.6, 3.5], "r²SCAN+rVV10": [-7.0, 0.0, 3.6, 3.6, 3.5], "optB88-vdW": [-6.14, 0.0, 3.6, 3.6, 3.5], "RPBE": [-4.01, 0.0, 3.6, 3.6, 3.5]}, {"step": "MoO2I2* → MoO2I* + I*", "rev-vdW-DF2": [-0.36, 0.35, 9.0, 9.6, 10.1], "r²SCAN+rVV10": [-0.3, 0.39, 8.6, 9.3, 9.8], "optB88-vdW": [-0.38, 0.29, 9.6, 10.2, 10.5], "RPBE": [-0.38, 0.33, 9.2, 9.8, 10.3], "bonds_at_the_saddle": "Mo–I 3.85 Å", "log10_prefactor": 12.7}, {"step": "MoO2I* → MoO2* + I*", "rev-vdW-DF2": [-0.18, 0.1, 11.1, 11.3, 11.4], "r²SCAN+rVV10": [-0.19, 0.12, 10.9, 11.1, 11.3], "optB88-vdW": [-0.18, 0.08, 11.4, 11.5, 11.6], "RPBE": [-0.21, 0.06, 11.5, 11.6, 11.7], "bonds_at_the_saddle": "Mo–I 4.12 Å", "log10_prefactor": 12.2}, {"step": "MoO2* → MoO* + O*", "rev-vdW-DF2": [0.02, 10.8, 11.1, 11.3], "r²SCAN+rVV10": [-0.01, 10.8, 11.1, 11.3], "optB88-vdW": [-0.01, 0.15, 11.0, 11.3, 11.5], "RPBE": [-0.07, 0.07, 11.8, 11.9, 12.0], "bonds_at_the_saddle": "Mo–O 3.15 Å", "log10_prefactor": 12.6}, {"step": "C2* → 2 C*", "rev-vdW-DF2": [0.13, 1.78, -5.2, -2.0, 0.3], "r²SCAN+rVV10": [0.1, 1.82, -5.6, -2.3, 0.1], "optB88-vdW": [0.21, 1.78, -5.1, -1.9, 0.4], "RPBE": [0.35, 1.74, -4.7, -1.5, 0.7], "bonds_at_the_saddle": "C–C 2.06 Å", "log10_prefactor": 13.7}, {"step": "MoO* → Mo(s) + O*, as at a kink, with no saddle by assumption", "reaction_energy_eV": {"rev-vdW-DF2": -1.58, "r²SCAN+rVV10": -1.63, "optB88-vdW": -1.51, "RPBE": -1.52}}, {"step": "Al(s) → Al*", "times": "2/3", "reaction_energy_eV": {"rev-vdW-DF2": -0.53, "r²SCAN+rVV10": -0.48, "optB88-vdW": -0.6, "RPBE": -0.36}}, {"step": "Al* + I* → AlI*", "times": "2/3", "rev-vdW-DF2": [0.47, 0.48, 7.4, 8.3, 8.9], "r²SCAN+rVV10": [0.53, 0.53, 6.8, 7.8, 8.5], "optB88-vdW": [0.49, 0.49, 7.2, 8.1, 8.8], "RPBE": [0.48, 0.49, 7.3, 8.2, 8.8], "bonds_at_the_saddle": "Al–I 3.16 Å", "log10_prefactor": 12.5}, {"step": "AlI* + 2 I* → AlI3(g)", "times": "2/3", "note": "No minimum was found for AlI3*, whose pieces stand for it.", "rev-vdW-DF2": [5.3, 5.3, -38.3, -28.6, -21.9], "r²SCAN+rVV10": [5.68, 5.68, -42.3, -32.0, -24.7], "optB88-vdW": [5.11, 5.11, -36.2, -27.0, -20.5], "RPBE": [3.52, 3.52, -19.3, -13.0, -8.5], "log10_prefactor": 18.0}, {"step": "C* + O* → CO*", "times": "2", "rev-vdW-DF2": [1.73, 2.56, -13.8, -9.0, -5.7], "r²SCAN+rVV10": [1.88, 2.79, -16.1, -11.0, -7.4], "optB88-vdW": [1.71, 2.54, -13.5, -8.8, -5.5], "RPBE": [1.4, 2.42, -12.3, -7.8, -4.7], "bonds_at_the_saddle": "C–O 1.88 Å", "log10_prefactor": 13.5}, {"step": "CO* → CO(g)", "times": "2", "rev-vdW-DF2": [1.97, 1.97, -4.7, -1.1, 1.4], "r²SCAN+rVV10": [2.17, 2.17, -6.7, -2.8, -0.1], "optB88-vdW": [1.91, 1.91, -4.0, -0.5, 1.8], "RPBE": [1.45, 1.45, 0.9, 3.5, 5.3], "log10_prefactor": 16.2}]}, {"dose": "AlH3(N(CH3)3)", "sum": "2/3 AlH3(N(CH3)3)(g) → 2/3 Al(s) + 4 H2(g) + 1/3 N2(g) + C2*", "steps": [{"step": "AlH3(N(CH3)3)(g) → AlH3(N(CH3)3)*", "times": "2/3", "rev-vdW-DF2": [-3.54, 0.0, 4.9, 4.9, 4.9], "r²SCAN+rVV10": [-3.95, 0.0, 4.9, 4.9, 4.9], "optB88-vdW": [-3.43, 0.0, 4.9, 4.9, 4.9], "RPBE": [-2.6, 0.0, 4.9, 4.9, 4.9]}, {"step": "AlH3(N(CH3)3)* → AlH2(N(CH3)3)* + H*, with no saddle by assumption", "times": "2/3", "note": "Many starts of AlH3(N(CH3)3)* fell apart as they relaxed on the learned potential PET-MAD, so the simulation lets it split and rejoin with no saddle, beside any path that has one. DFT didn't test that.", "reaction_energy_eV": {"rev-vdW-DF2": -0.13, "r²SCAN+rVV10": -0.16, "optB88-vdW": -0.1, "RPBE": -0.16}}, {"step": "AlH2(N(CH3)3)* → AlH(N(CH3)3)* + H*", "times": "2/3", "note": "Its lowest proposed path had no saddle. Any further barrier is the height of a pose on that path over the lowest one. In DFT further bonds parted beyond its top.", "rev-vdW-DF2": [-0.19, 0.02, 12.8, 12.8, 12.7], "r²SCAN+rVV10": [-0.22, 0.0, 13.0, 13.0, 13.0], "optB88-vdW": [-0.16, 0.06, 12.3, 12.4, 12.4], "RPBE": [-0.2, 0.06, 12.3, 12.4, 12.4], "log10_prefactor": 12.9}, {"step": "AlH(N(CH3)3)* → Al(N(CH3)3)* + H*", "times": "2/3", "rev-vdW-DF2": [-0.2, 0.04, 12.9, 12.9, 12.9], "r²SCAN+rVV10": [-0.23, 0.03, 13.0, 13.0, 13.0], "optB88-vdW": [-0.18, 0.05, 12.7, 12.8, 12.8], "RPBE": [-0.21, 0.05, 12.7, 12.8, 12.8], "bonds_at_the_saddle": "Al–H 1.93 Å", "log10_prefactor": 13.3}, {"step": "Al(N(CH3)3)* → Al* + N(CH3)3*", "times": "2/3", "rev-vdW-DF2": [0.26, 0.94, 3.7, 5.3, 6.5], "r²SCAN+rVV10": [0.34, 1.09, 2.0, 4.0, 5.3], "optB88-vdW": [0.24, 0.91, 4.0, 5.6, 6.7], "RPBE": [0.74, 1.05, 2.5, 4.4, 5.7], "bonds_at_the_saddle": "Al–N 3.19 Å", "log10_prefactor": 13.6}, {"step": "N(CH3)3* → CH3N(CH2)CH3* + H*", "times": "2/3", "rev-vdW-DF2": [-0.74, 0.59, 7.9, 8.7, 9.3], "r²SCAN+rVV10": [-0.84, 0.62, 7.6, 8.4, 9.1], "optB88-vdW": [-0.63, 0.68, 6.9, 7.9, 8.6], "RPBE": [-0.49, 0.75, 6.2, 7.3, 8.1], "bonds_at_the_saddle": "C–H 1.49 Å", "log10_prefactor": 13.9}, {"step": "CH3N(CH2)CH3* → CH3N(CH2)CH2* + H*", "times": "2/3", "rev-vdW-DF2": [-0.5, 0.63, 7.5, 8.4, 9.1], "r²SCAN+rVV10": [-0.59, 0.65, 7.3, 8.2, 8.9], "optB88-vdW": [-0.4, 0.72, 6.5, 7.6, 8.4], "RPBE": [-0.33, 0.73, 6.4, 7.5, 8.3], "bonds_at_the_saddle": "C–H 1.45 Å", "log10_prefactor": 13.9}, {"step": "CH3N(CH2)CH2* → CH3N(CH)CH2* + H*", "times": "2/3", "rev-vdW-DF2": [-0.39, 0.61, 7.8, 8.8, 9.4], "r²SCAN+rVV10": [-0.43, 0.66, 7.3, 8.3, 9.1], "optB88-vdW": [-0.37, 0.64, 7.5, 8.5, 9.2], "RPBE": [-0.35, 0.64, 7.5, 8.5, 9.2], "bonds_at_the_saddle": "C–H 1.56 Å", "log10_prefactor": 14.1}, {"step": "CH3N(CH)CH2* → CH3N(CH)CH* + H*", "times": "2/3", "rev-vdW-DF2": [-0.37, 0.49, 9.0, 9.8, 10.3], "r²SCAN+rVV10": [-0.41, 0.5, 8.9, 9.7, 10.2], "optB88-vdW": [-0.34, 0.56, 8.3, 9.2, 9.8], "RPBE": [-0.35, 0.53, 8.7, 9.5, 10.0], "bonds_at_the_saddle": "C–H 1.52 Å", "log10_prefactor": 14.1}, {"step": "CH3N(CH)CH* → CH3NCH* + CH*", "times": "2/3", "rev-vdW-DF2": [-1.59, 0.66, 7.1, 8.3, 9.1], "r²SCAN+rVV10": [-1.81, 0.66, 7.1, 8.3, 9.1], "optB88-vdW": [-1.6, 0.65, 7.1, 8.3, 9.1], "RPBE": [-1.58, 0.74, 6.2, 7.5, 8.5], "bonds_at_the_saddle": "N–C 1.80 Å", "log10_prefactor": 14.0}, {"step": "CH3NCH* → CH3N* + CH*", "times": "2/3", "rev-vdW-DF2": [-1.0, 0.79, 5.2, 6.6, 7.6], "r²SCAN+rVV10": [-1.09, 0.85, 4.6, 6.1, 7.2], "optB88-vdW": [-1.04, 0.75, 5.6, 7.0, 7.9], "RPBE": [-1.05, 0.79, 5.2, 6.6, 7.6], "bonds_at_the_saddle": "C–N 1.96 Å", "log10_prefactor": 13.5}, {"step": "CH3N* → CH2N* + H*", "times": "2/3", "rev-vdW-DF2": [0.48, 8.4, 9.0, 9.5], "r²SCAN+rVV10": [-0.22, 0.47, 8.4, 9.0, 9.5], "optB88-vdW": [-0.12, 0.54, 7.6, 8.4, 9.0], "RPBE": [-0.05, 0.58, 7.2, 8.1, 8.7], "bonds_at_the_saddle": "C–H 1.56 Å", "log10_prefactor": 13.2}, {"step": "CH2N* → HCN* + H*", "times": "2/3", "rev-vdW-DF2": [-0.71, 0.38, 10.4, 10.9, 11.2], "r²SCAN+rVV10": [-0.86, 0.31, 11.2, 11.5, 11.8], "optB88-vdW": [-0.62, 0.48, 9.3, 10.0, 10.5], "RPBE": [-0.59, 0.49, 9.3, 9.9, 10.4], "bonds_at_the_saddle": "C–H 1.35 Å", "log10_prefactor": 14.2}, {"step": "HCN* → CH* + N*", "times": "2/3", "rev-vdW-DF2": [-0.62, 1.02, 2.8, 4.7, 6.0], "r²SCAN+rVV10": [-0.73, 1.05, 2.5, 4.4, 5.7], "optB88-vdW": [-0.67, 1.0, 3.1, 4.9, 6.1], "RPBE": [-0.67, 1.0, 3.0, 4.8, 6.1], "bonds_at_the_saddle": "C–N 1.87 Å", "log10_prefactor": 13.6}, {"step": "CH* → C* + H*", "rev-vdW-DF2": [-0.01, 1.11, 2.3, 4.2, 5.5], "r²SCAN+rVV10": [-0.03, 1.18, 1.5, 3.5, 4.9], "optB88-vdW": [0.04, 1.17, 1.6, 3.6, 5.0], "RPBE": [0.16, 1.24, 0.9, 3.0, 4.5], "bonds_at_the_saddle": "C–H 1.53 Å", "log10_prefactor": 13.9}, {"step": "CH* + C* → CHC*", "rev-vdW-DF2": [0.0, 1.32, -1.2, 1.3, 3.0], "r²SCAN+rVV10": [0.08, 1.4, -2.0, 0.6, 2.4], "optB88-vdW": [-0.02, 1.29, -0.8, 1.6, 3.3], "RPBE": [-0.1, 1.2, 0.1, 2.4, 3.9], "bonds_at_the_saddle": "C–C 2.05 Å", "log10_prefactor": 12.9}, {"step": "CHC* → C2* + H*", "rev-vdW-DF2": [-0.15, 1.0, 3.8, 5.5, 6.6], "r²SCAN+rVV10": [-0.21, 1.02, 3.6, 5.3, 6.5], "optB88-vdW": [-0.14, 1.05, 3.3, 5.1, 6.3], "RPBE": [-0.1, 1.05, 3.3, 5.0, 6.3], "bonds_at_the_saddle": "C–H 1.39 Å", "log10_prefactor": 14.3}, {"step": "2 N* → N2*", "times": "1/3", "rev-vdW-DF2": [1.97, 2.59, -13.7, -8.9, -5.6], "r²SCAN+rVV10": [2.1, 2.78, -15.8, -10.7, -7.0], "optB88-vdW": [2.07, 2.63, -14.1, -9.3, -5.8], "RPBE": [2.01, 2.6, -13.8, -9.0, -5.6], "bonds_at_the_saddle": "N–N 1.82 Å", "log10_prefactor": 13.8}, {"step": "N2* → N2(g)", "times": "1/3", "rev-vdW-DF2": [1.61, 1.61, -0.6, 2.4, 4.4], "r²SCAN+rVV10": [1.8, 1.8, -2.6, 0.7, 3.0], "optB88-vdW": [1.5, 1.5, 0.6, 3.3, 5.2], "RPBE": [0.78, 0.78, 8.3, 9.7, 10.6], "log10_prefactor": 16.5}, {"step": "2 H* → H2*, with no saddle by assumption", "times": "4", "note": "Many starts of H2* fell apart as they relaxed on the learned potential PET-MAD, so the simulation lets it split and rejoin with no saddle, beside any path that has one. DFT didn't test that.", "reaction_energy_eV": {"rev-vdW-DF2": 1.01, "r²SCAN+rVV10": 1.13, "optB88-vdW": 0.99, "RPBE": 0.95}}, {"step": "H2* → H2(g)", "times": "4", "rev-vdW-DF2": [0.4, 0.4, 10.5, 11.1, 11.6], "r²SCAN+rVV10": [0.49, 0.49, 9.5, 10.3, 10.9], "optB88-vdW": [0.35, 0.35, 11.0, 11.6, 11.9], "RPBE": [0.21, 0.21, 12.6, 12.8, 13.0], "log10_prefactor": 14.7}, {"step": "Al* → Al(s)", "times": "2/3", "reaction_energy_eV": {"rev-vdW-DF2": 0.53, "r²SCAN+rVV10": 0.48, "optB88-vdW": 0.6, "RPBE": 0.36}}]}]}, "competing_reactions": {"fastest_steps_of_each_reactant_and_ligand": {"MoO2I2*": [{"step": "MoO2I2* → MoO2* + 2 I*, with no saddle by assumption", "note": "Many starts of MoO2I2* fell apart as they relaxed on the learned potential PET-MAD, so the simulation lets it split and rejoin with no saddle, beside any path that has one. DFT didn't test that.", "reaction_energy_eV": {"rev-vdW-DF2": -0.54, "r²SCAN+rVV10": -0.49, "optB88-vdW": -0.56, "RPBE": -0.6}}, {"step": "MoO2I2* → MoO2I* + I*", "values": "as above"}, {"step": "MoO2I2* → MoOI2* + O*", "rev-vdW-DF2": [-0.27, 0.42, 8.5, 9.2, 9.8], "r²SCAN+rVV10": [-0.24, 0.45, 8.2, 9.0, 9.6], "optB88-vdW": [-0.32, 0.4, 8.7, 9.4, 10.0], "RPBE": [-0.33, 0.38, 8.9, 9.6, 10.1], "bonds_at_the_saddle": "Mo–O 2.69 Å", "log10_prefactor": 12.9}, {"step": "MoO2I2* → MoO2I2(g)", "rev-vdW-DF2": [6.28, 6.28, -47.5, -35.9, -27.9], "r²SCAN+rVV10": [7.0, 7.0, -55.2, -42.3, -33.3], "optB88-vdW": [6.14, 6.14, -46.0, -34.7, -26.9], "RPBE": [4.01, 4.01, -23.3, -16.0, -10.9], "log10_prefactor": 19.3}], "AlH3(N(CH3)3)*": [{"step": "AlH3(N(CH3)3)* → AlH2(N(CH3)3)* + H*", "rev-vdW-DF2": [-0.13, 0.08, 12.5, 12.6, 12.7], "r²SCAN+rVV10": [-0.16, 0.07, 12.6, 12.7, 12.7], "optB88-vdW": [-0.1, 0.1, 12.3, 12.4, 12.5], "RPBE": [-0.16, 0.08, 12.4, 12.5, 12.6], "bonds_at_the_saddle": "Al–H 1.90 Å", "log10_prefactor": 13.3}, {"step": "AlH3(N(CH3)3)* → AlH3* + N(CH3)3*", "rev-vdW-DF2": [0.57, 1.39, -1.0, 1.4, 3.1], "r²SCAN+rVV10": [0.66, 1.5, -2.2, 0.4, 2.3], "optB88-vdW": [0.53, 1.38, -0.9, 1.5, 3.2], "RPBE": [0.84, 1.48, -2.0, 0.6, 2.4], "bonds_at_the_saddle": "Al–N 3.16 Å", "log10_prefactor": 13.6}, {"step": "AlH3(N(CH3)3)* → AlH3(N(CH3)3)(g)", "rev-vdW-DF2": [3.54, 3.54, -19.6, -13.2, -8.7], "r²SCAN+rVV10": [3.95, 3.95, -24.0, -16.8, -11.8], "optB88-vdW": [3.43, 3.43, -18.3, -12.1, -7.8], "RPBE": [2.6, 2.6, -9.5, -4.9, -1.6], "log10_prefactor": 18.0}], "N(CH3)3*": [{"step": "N(CH3)3* → CH3N(CH2)CH3* + H*", "values": "as above"}, {"step": "N(CH3)3* → N(CH3)3(g)", "rev-vdW-DF2": [1.18, 1.18, 4.9, 6.9, 8.2], "r²SCAN+rVV10": [1.34, 1.34, 3.1, 5.4, 7.0], "optB88-vdW": [1.24, 1.24, 4.2, 6.3, 7.8], "RPBE": [0.13, 0.13, 13.0, 13.1, 13.1], "log10_prefactor": 17.2}, {"step": "N(CH3)3* + O* → CH3N(CH2)CH3* + OH*", "rev-vdW-DF2": [0.37, 1.37, -1.1, 1.2, 2.8], "r²SCAN+rVV10": [0.33, 1.4, -1.4, 1.0, 2.6], "optB88-vdW": [0.49, 1.46, -2.0, 0.4, 2.2], "RPBE": [0.61, 1.59, -3.4, -0.7, 1.2], "bonds_at_the_saddle": "C–H 1.50 Å, H–O 1.16 Å", "log10_prefactor": 13.3}]}, "the_precursor_alone": {"about": "One dose and purge of the precursor on the clean face at 400 °C, in rev-vdW-DF2's simulation.", "gases_given_off_less_taken_up_per_nm2": {"MoO2I2(g)": -11, "MoOI3(g)": 7.0, "I2(g)": 0.067, "MoOI2(g)": 0.014}, "left_on_each_nm2": {"O*": 14}, "doubt": "For its gases to leave at 400 °C, the model's crowding has to weaken their binding: MoOI3's by at least 4.2 eV. On a real face they may stay, or react in another way.", "one_of_its_routes": "MoO2I2(g) → 1/3 Mo(s) + 2/3 MoOI3(g) + 4/3 O*", "steps": [{"step": "MoO2I2(g) → MoO2I2*", "values": "as above"}, {"step": "MoO2I2* → MoOI2* + O*", "times": "2/3", "values": "as above"}, {"step": "MoO2I2* → MoO2* + 2 I*, with no saddle by assumption", "times": "1/3", "values": "as above"}, {"step": "MoOI2* + I* → MoOI3*", "times": "2/3", "rev-vdW-DF2": [0.24, 0.45, 7.8, 8.6, 9.2], "r²SCAN+rVV10": [0.24, 0.51, 7.1, 8.1, 8.7], "optB88-vdW": [0.25, 0.44, 7.9, 8.7, 9.3], "RPBE": [0.32, 0.48, 7.4, 8.3, 9.0], "bonds_at_the_saddle": "Mo–I 3.12 Å", "log10_prefactor": 12.5}, {"step": "MoOI3* → MoOI3(g)", "times": "2/3", "rev-vdW-DF2": [6.97, 6.97, -54.2, -41.4, -32.4], "r²SCAN+rVV10": [7.53, 7.53, -60.1, -46.3, -36.6], "optB88-vdW": [6.79, 6.79, -52.3, -39.8, -31.1], "RPBE": [4.58, 4.58, -28.7, -20.4, -14.5], "log10_prefactor": 19.9}, {"step": "MoO2* → MoO* + O*", "times": "1/3", "values": "as above"}, {"step": "MoO* → Mo(s) + O*, as at a kink, with no saddle by assumption", "times": "1/3", "values": "as above"}]}, "by_thermodynamics": {"about": "Each reactant's most favourable overall reaction by itself or with the film, whatever its rate, among the calculated solids and this network's gases, by rev-vdW-DF2's free energy at 300 °C.", "MoO2I2": {"reaction": "Mo(s) + MoO2I2(g) → MoI2(s) + MoO2(s)", "electronic energy, and free energy at 200, 300 and 400 °C with each gas at 1 bar, in eV": {"rev-vdW-DF2": [-2.69, -1.48, -1.24, -1.01], "r²SCAN+rVV10": [-3.13, -1.92, -1.68, -1.45], "optB88-vdW": [-2.95, -1.74, -1.5, -1.27], "RPBE": [-0.73, 0.47, 0.71, 0.95]}, "agreement": "The functionals disagree on the sign at 300 °C, where they differ by up to 2.39 eV, or 186% of its mean size."}, "AlH3(N(CH3)3)": {"reaction": "6 Mo(s) + AlH3(N(CH3)3)(g) → 3 Mo2C(s) + AlN(s) + 6 H2(g)", "electronic energy, and free energy at 200, 300 and 400 °C with each gas at 1 bar, in eV": {"rev-vdW-DF2": [-3.46, -7.13, -7.68, -8.24], "r²SCAN+rVV10": [-3.14, -6.81, -7.36, -7.92], "optB88-vdW": [-3.39, -7.07, -7.61, -8.17], "RPBE": [-2.32, -6.0, -6.54, -7.11]}, "agreement": "The functionals agree on the sign at 300 °C, where they differ by up to 1.14 eV, or 16% of its mean size."}}, "decomposition_in_the_gas": {"method": "Single points in Gaussian bases in our DFT code, on PBE0-D3(BJ) structures, for the single steps that a search with the learned potential OrbMol-v2 found likeliest. Saddles have transition-state theory's rates, and bonds that break without one a ceiling, from rejoining at every collision. The rates are for 10 Pa of the vapour in 100 Pa of N2, and are forward ones alone, so less is lost where the products rejoin. Surfaces, chains and routes of several steps aren't counted, and can be far faster. Against 5 measured rates of silanes' and aluminium alkyls' eliminations at high pressure, the rates were off by a mean factor of 18.1 in ωB97M-V, 19.8 in PBE0-D3(BJ) and 86.0 in r²SCAN-D4. As free-energy barriers, in ωB97M-V, 8 differences between them of over 0.2 eV (0.68 on average) were 29% off, and 100% had the right sign. So ωB97M-V missed our pass mark (tenfold, with differences under 50% off and 85% right in sign). No transition metal's rate was checked, nor the slowing at low pressure. These rates aren't in the simulation.", "MoO2I2": {"fastest_at_400_°C": "MoO2I2 → MoO2I + I", "log10 of a ceiling on the calculated channels' forward rate per second at 200, 300 and 400 °C": {"ωB97M-V": [-12.8, -8.4, -5.3], "PBE0-D3(BJ)": [-15.4, -10.5, -7.0], "r²SCAN-D4": [-16.6, -11.4, -7.8], "ωB97M(2)": [-16.1, -11.0, -7.5], "CCSD(T)": [-15.3, -10.3, -6.9]}}, "AlH3(N(CH3)3)": {"fastest_at_400_°C": "AlH3(N(CH3)3) → AlH3 + N(CH3)3", "log10 of a ceiling on the calculated channels' forward rate per second at 200, 300 and 400 °C": {"ωB97M-V": [2.3, 4.2, 5.3], "PBE0-D3(BJ)": [2.3, 4.2, 5.3], "r²SCAN-D4": [2.0, 4.1, 5.2], "ωB97M(2)": [2.2, 4.2, 5.3], "CCSD(T)": [2.1, 4.1, 5.3]}}}}, "simulated_growth": {"about": "Simulated every 25 °C. Growth is the metal's atoms a nm² in the last cycle, and counts from 0.15. It's unlimited, as in chemical vapour deposition, if it's over 30 or if a dose of the precursor by itself still deposits over a quarter as much after 200 to 1,900 s of it, on the shared steps, which lack any traps or routes that this cycle's add. That deposit may then still be changing, by tenfold or more. What one reactant deposits otherwise is named at about that share, and etching is a net loss of the metal. Such rates assume an endless supply of gas. Self-limited growth needn't be saturated, since the cycle may clear the residues that stop a reactant by itself. A window is where growth is self-limited, the metal's share of the deposit is within 9 at.% of the film's, the precursor doesn't go on depositing with its residues, and no foreign solid is named. One is named only if it's favoured at the end of every dose (in unlimited growth, of the precursor's), among the elements and the incomplete set of compounds, nearly all binary, that were calculated. The face also has to hold over one atom a nm² of each of its foreign elements, even if only in whole ligands, so a solid may be favoured within a window too. Of several, the one that gains most for each of its atoms is named, though another may be more stable. All four functionals put every checked deposition from a halide, a carbonyl or RuO4 too far uphill, by about half of its enthalpy's mean size, so a lack of growth, or etching, may be false even where they agree.", "doubt": "In rev-vdW-DF2 MoO2I2's dose is over 10,000 times its vapour pressure at 50 to 75 °C, so it would probably just condense there. The model doesn't let it, so any growth there may be false. Near or below the simulated amounts of O*, DFT's layers rebuild the face or react, so their saturation is unsure, and a real face may go on reacting.", "rev-vdW-DF2": {"outcomes": {"50 to 550 °C": "the cycles deposit an excess of the co-reactant's metal, with solid Al2O3 favoured; the co-reactant by itself, from the clean face, goes on depositing its own metal", "575 to 650 °C": "the cycles deposit an excess of the co-reactant's metal, off the film's composition, with solid Al2O3 favoured; the co-reactant by itself, from the clean face, goes on depositing its own metal"}, "°C": [100, 150, 200, 250, 300, 350, 400], "Mo in a cycle": [0, 0.0063, 0, 0, 0, 0, 0], "Al in a cycle": [270, 7500, 1100, 6200, 38000, 280000, 680000], "Mo from the precursor alone": [0, 0, 0, 0, 0.0086, 0, 0], "atoms from AlH3(N(CH3)3) alone, in one dose after a long exposure of the clean face": [260, 8800, 86000, 600000, 3700000, 11000000, 11000000], "still_changing_in_the_last_cycle": "150 to 175 and 400 to 450 °C"}, "r²SCAN+rVV10": {"outcomes": {"50 °C": "no growth of Mo, with solid Al2O3 favoured", "75 °C": "no growth of Mo, with solid Al2O3 favoured; the co-reactant by itself, from the clean face, goes on depositing its own metal", "100 to 600 °C": "the cycles deposit an excess of the co-reactant's metal, with solid Al2O3 favoured; the co-reactant by itself, from the clean face, goes on depositing its own metal", "625 to 650 °C": "the cycles deposit an excess of the co-reactant's metal, off the film's composition, with solid Al2O3 favoured; the co-reactant by itself, from the clean face, goes on depositing its own metal"}, "°C": [100, 150, 200, 250, 300, 350, 400], "Mo in a cycle": [0, 0, 0.011, 0, 0, 0, 0], "Al in a cycle": [3.6, 120, 1400, 400, 2800, 13000, 73000], "Mo from the precursor alone": [0, 0, 0, 0.027, 0, 0, 0], "atoms from AlH3(N(CH3)3) alone, in one dose after a long exposure of the clean face": [2.7, 120, 2600, 23000, 150000, 910000, 6700000], "still_changing_in_the_last_cycle": "175 to 225 and 450 to 500 °C", "at_75_°C_where_the_cycles_give_no_growth": {"left_on_each_nm2": {"Al*": 14, "H*": 14, "MoO2I2*": 3.3, "O*": 2.9}}}, "optB88-vdW": {"outcomes": {"50 to 525 °C": "the cycles deposit an excess of the co-reactant's metal, with solid Al2O3 favoured; the co-reactant by itself, from the clean face, goes on depositing its own metal", "550 to 650 °C": "the cycles deposit an excess of the co-reactant's metal, off the film's composition, with solid Al2O3 favoured; the co-reactant by itself, from the clean face, goes on depositing its own metal"}, "°C": [100, 150, 200, 250, 300, 350, 400], "Mo in a cycle": [0, 0.012, 0, 0, 0, 0, 0], "Al in a cycle": [450, 9800, 1600, 7100, 34000, 160000, 520000], "Mo from the precursor alone": [0, 0, 0.012, 0.025, 0, 0, 0], "atoms from AlH3(N(CH3)3) alone, in one dose after a long exposure of the clean face": [600, 18000, 180000, 1100000, 8100000, 11000000, 11000000], "still_changing_in_the_last_cycle": "150, 225 and 425 to 475 °C"}, "RPBE": {"outcomes": {"50 to 100 °C": "no growth of Mo, with solid Al2O3 favoured; the co-reactant by itself, from the clean face, goes on depositing its own metal", "125 to 650 °C": "the cycles deposit an excess of the co-reactant's metal, with solid Al2O3 favoured; the co-reactant by itself, from the clean face, goes on depositing its own metal"}, "°C": [100, 150, 200, 250, 300, 350, 400], "Mo in a cycle": [0, 0, 0, 0, 0, 0, 0], "Al in a cycle": [5.1, 82, 760, 4800, 22000, 77000], "Mo from the precursor alone": [0, 0, 0, 0, 0, 0, 0], "atoms from AlH3(N(CH3)3) alone, in one dose after a long exposure of the clean face": [15, 590, 10000, 80000, 610000, 4000000, 11000000], "earlier_cycles_that_did_grow_where_the_last_doesn't,_if_ten_or_more": {"75 °C": 11}, "at_100_°C_where_the_cycles_give_no_growth": {"left_on_each_nm2": {"Al*": 14, "O*": 14, "AlO*": 5.4, "H*": 0.62}, "most_limiting_step": "The face is still slowly filling with O, of which the doses remove less than they bring."}}, "rev-vdW-DF2, if every adsorbate crowds every other": {"50 °C": "no growth of Mo, with solid MoO2 favoured", "75 to 150 °C": "no growth of Mo", "175 to 250 °C": "no growth of Mo, with solid Al2O3 favoured", "275 to 650 °C": "no growth of Mo, with solid MoO2 favoured"}, "rev-vdW-DF2, if a metal atom can join or leave the film with one halogen, as at a kink": {"50 to 550 °C": "the cycles deposit an excess of the co-reactant's metal, with solid Al2O3 favoured; the co-reactant by itself, from the clean face, goes on depositing its own metal", "575 to 650 °C": "the cycles deposit an excess of the co-reactant's metal, off the film's composition, with solid Al2O3 favoured; the co-reactant by itself, from the clean face, goes on depositing its own metal"}}, "one_simulated_cycle": {"about": "Cycle 100 of rev-vdW-DF2's simulation at 400 °C, on each nm². Only the largest amounts are given.", "doses": [{"dose": "MoO2I2", "gases_given_off_less_taken_up": {}, "left_after_its_purge": {"Al*": 14, "O*": 14, "AlO*": 5.2, "N*": 0.42}}, {"dose": "AlH3(N(CH3)3)", "gases_given_off_less_taken_up": {"H2(g)": 1000000, "AlH3(N(CH3)3)(g)": -680000, "N(CH3)3(g)": 680000}, "left_after_its_purge": {"Al*": 14, "O*": 14, "AlO*": 5.2, "N*": 0.42}}]}, "simulated_window_up_to_400_°C": {"rev-vdW-DF2": "none", "r²SCAN+rVV10": "none", "optB88-vdW": "none", "RPBE": "none", "agreement": "No functional has one.", "rev-vdW-DF2, if every adsorbate crowds every other": "none", "rev-vdW-DF2, if the steps whose tops weren't found have no barrier": "none", "rev-vdW-DF2, if a metal atom can join or leave the film with one halogen, as at a kink": "none"}}